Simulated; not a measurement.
{"formula": "YOs2", "space_group": "P6_3/mmc", "property": "cell", "units": {"volume": "Å³ per atom", "a": "Å", "c": "Å"}, "notes": ["A calculated cell leaves out zero-point and thermal expansion, unless its method names them.", "The starting structure is a calculated one from the Materials Project, with 12 atoms in the primitive cell.", "Each ground state has the lowest of a few collinear magnetic orders, which needn't be the real crystal's.", "A method without structure_from relaxed the crystal itself. Its time sums all of its runs on this crystal, with any search of magnetic orders. A method with structure_from starts from that ground state, whose runs its time leaves out, and so does one with relaxed_again_from, which then relaxes the crystal by its own method. Runs on elements and free atoms, which many crystals share, are mostly left out too. Machines differ, so like runs' times can differ severalfold. K-points are counted before symmetry."], "calculated": {"learned potentials": [{"method": "MACE-MPA-0 (a learned potential that was trained on PBE), at its own relaxed structure and not DFT's", "program": "UPET 0.3.1; MACE 0.3.16; ASE 3.30", "calculation": "a look by learned potentials", "values": {"volume": 18.18}, "vCPU_hours": 0.3, "longest_run": "The learned potentials MACE-MPA-0, PET-MAD, PET-OMat and PET-OMATPES, relaxation in each (16 atoms): 40 s on 4 vCPUs (AMD EPYC)", "time_is_shared_with": ["PET-MAD", "PET-OMATPES", "PET-OMat"]}, {"method": "PET-MAD (a learned potential that was trained on r²SCAN), at its own relaxed structure and not DFT's", "program": "UPET 0.3.1; MACE 0.3.16; ASE 3.30", "calculation": "a look by learned potentials", "values": {"volume": 17.9}, "vCPU_hours": 0.3, "longest_run": "The learned potentials MACE-MPA-0, PET-MAD, PET-OMat and PET-OMATPES, relaxation in each (16 atoms): 40 s on 4 vCPUs (AMD EPYC)", "time_is_shared_with": ["PET-OMATPES", "PET-OMat", "MACE-MPA-0"]}, {"method": "PET-OMat (a learned potential that was trained on PBE), at its own relaxed structure and not DFT's", "program": "UPET 0.3.1; MACE 0.3.16; ASE 3.30", "calculation": "a look by learned potentials", "values": {"volume": 18.16}, "vCPU_hours": 0.3, "longest_run": "The learned potentials MACE-MPA-0, PET-MAD, PET-OMat and PET-OMATPES, relaxation in each (16 atoms): 40 s on 4 vCPUs (AMD EPYC)", "time_is_shared_with": ["PET-MAD", "PET-OMATPES", "MACE-MPA-0"]}, {"method": "PET-OMATPES (a learned potential that was trained on r²SCAN), at its own relaxed structure and not DFT's", "program": "UPET 0.3.1; MACE 0.3.16; ASE 3.30", "calculation": "a look by learned potentials", "values": {"volume": 17.95}, "vCPU_hours": 0.3, "longest_run": "The learned potentials MACE-MPA-0, PET-MAD, PET-OMat and PET-OMATPES, relaxation in each (16 atoms): 40 s on 4 vCPUs (AMD EPYC)", "time_is_shared_with": ["PET-MAD", "PET-OMat", "MACE-MPA-0"]}], "the local density approximation": [{"method": "LDA", "program": "our DFT code", "values": {"volume": 17.21, "a": 5.221, "c": 8.748}, "magnetic_order": "none", "vCPU_hours": 0.56, "longest_run": "Our DFT code, LDA single point (12 atoms, 196 k-points, spin-polarised, light settings): 64 s on 4 vCPUs (Intel Xeon)"}], "GGAs": [{"method": "BLYP", "program": "our DFT code", "values": {"volume": 18.86, "a": 5.374, "c": 9.049}, "magnetic_order": "none", "vCPU_hours": 0.84, "longest_run": "Our DFT code, BLYP single point (12 atoms, 196 k-points, spin-polarised, light settings): 54 s on 4 vCPUs (Intel Xeon)"}, {"method": "PBE", "program": "VASP 6.6.1", "values": {"volume": 18.11, "a": 5.318, "c": 8.874}, "magnetic_order": "none"}, {"method": "PBE", "program": "our DFT code", "values": {"volume": 18.11, "a": 5.316, "c": 8.878}, "magnetic_order": "none", "vCPU_hours": 0.78, "longest_run": "Our DFT code, PBE single point (12 atoms, 196 k-points, spin-polarised, light settings): 48 s on 4 vCPUs (Intel Xeon)"}, {"method": "PBEsol", "program": "our DFT code", "values": {"volume": 17.54, "a": 5.26, "c": 8.784}, "magnetic_order": "none", "vCPU_hours": 0.73, "longest_run": "Our DFT code, PBEsol single point (12 atoms, 196 k-points, spin-polarised, light settings): 61 s on 4 vCPUs (Intel Xeon)"}, {"method": "PBEsol", "program": "VASP 6.6.1", "values": {"volume": 17.54, "a": 5.263, "c": 8.777}, "magnetic_order": "none"}, {"method": "revPBE", "program": "our DFT code", "values": {"volume": 18.3, "a": 5.335, "c": 8.911}, "magnetic_order": "none", "vCPU_hours": 0.65, "longest_run": "Our DFT code, revPBE single point (12 atoms, 196 k-points, spin-polarised, light settings): 40 s on 4 vCPUs (Intel Xeon)"}, {"method": "RPBE", "program": "our DFT code", "values": {"volume": 18.38, "a": 5.343, "c": 8.924}, "magnetic_order": "none", "vCPU_hours": 0.76, "longest_run": "Our DFT code, RPBE single point (12 atoms, 196 k-points, spin-polarised, light settings): 46 s on 4 vCPUs (AMD EPYC)"}], "GGAs with dispersion forces": [{"method": "BEEF-vdW", "program": "VASP 6.6.1", "values": {"volume": 18.22, "a": 5.324, "c": 8.903}, "magnetic_order": "none"}, {"method": "optB86b-vdW", "program": "VASP 6.6.1", "values": {"volume": 17.83, "a": 5.291, "c": 8.828}, "magnetic_order": "none"}, {"method": "PBE+D3", "program": "our DFT code", "values": {"volume": 17.69, "a": 5.279, "c": 8.795}, "magnetic_order": "none", "vCPU_hours": 0.7, "longest_run": "Our DFT code, PBE+D3 single point (12 atoms, 196 k-points, spin-polarised, light settings): 59 s on 4 vCPUs (Intel Xeon)"}, {"method": "rev-vdW-DF2", "program": "VASP 6.6.1", "values": {"volume": 17.86, "a": 5.292, "c": 8.838}, "magnetic_order": "none"}, {"method": "revPBE+D3", "program": "our DFT code", "values": {"volume": 17.54, "a": 5.268, "c": 8.757}, "magnetic_order": "none", "vCPU_hours": 0.76, "longest_run": "Our DFT code, revPBE+D3 single point (12 atoms, 196 k-points, spin-polarised, light settings): 69 s on 4 vCPUs (Intel Xeon)"}, {"method": "rVV10", "program": "VASP 6.6.1", "values": {"volume": 18.59, "a": 5.367, "c": 8.94}, "magnetic_order": "none"}, {"method": "vdW-DF-cx", "program": "VASP 6.6.1", "values": {"volume": 17.64, "a": 5.27, "c": 8.799}, "magnetic_order": "none"}, {"method": "vdW-DF2", "program": "VASP 6.6.1", "values": {"volume": 19.38, "a": 5.431, "c": 9.107}, "magnetic_order": "none"}, {"method": "vdW-DF3-opt2", "program": "VASP 6.6.1", "values": {"volume": 17.81, "a": 5.283, "c": 8.841}, "magnetic_order": "none"}], "meta-GGAs": [{"method": "LAK", "program": "VASP 6.6.1", "values": {"volume": 18.43, "a": 5.35, "c": 8.92}, "magnetic_order": "ferromagnetic, undecided"}, {"method": "MS2", "program": "VASP 6.6.1", "values": {"volume": 17.59, "a": 5.257, "c": 8.817}, "magnetic_order": "none"}, {"method": "revTPSS", "program": "VASP 6.6.1", "values": {"volume": 17.62, "a": 5.262, "c": 8.814}, "magnetic_order": "none"}, {"method": "r²SCAN", "program": "our DFT code", "values": {"volume": 17.87, "a": 5.27, "c": 8.915}, "magnetic_order": "none", "vCPU_hours": 1.0, "longest_run": "Our DFT code, r²SCAN single point (12 atoms, 196 k-points, spin-polarised, light settings): 38 s on 4 vCPUs (AMD EPYC)"}, {"method": "r²SCAN", "program": "VASP 6.6.1", "values": {"volume": 17.87, "a": 5.273, "c": 8.906}, "magnetic_order": "none"}, {"method": "r²SCAN", "program": "ABINIT 10.8.3", "values": {"volume": 17.89, "a": 5.276, "c": 8.906}, "magnetic_order": "none"}, {"method": "r²SCAN+D3", "program": "our DFT code", "values": {"volume": 17.69, "a": 5.254, "c": 8.878}, "magnetic_order": "none", "vCPU_hours": 1.1, "longest_run": "Our DFT code, r²SCAN+D3 single point (12 atoms, 196 k-points, spin-polarised, light settings): 62 s on 4 vCPUs (Intel Xeon)"}, {"method": "r²SCAN+D4", "program": "our DFT code", "values": {"volume": 17.77, "a": 5.261, "c": 8.894}, "magnetic_order": "none", "vCPU_hours": 1.1, "longest_run": "Our DFT code, r²SCAN+D4 single point (12 atoms, 196 k-points, spin-polarised, light settings): 64 s on 4 vCPUs (Intel Xeon)"}, {"method": "r²SCAN+rVV10", "program": "our DFT code", "values": {"volume": 17.72, "a": 5.257, "c": 8.883}, "magnetic_order": "none", "vCPU_hours": 1.4, "longest_run": "Our DFT code, r²SCAN+rVV10 relaxation (12 atoms, 245 k-points, spin-polarised, 6 steps): 34 s on 16 vCPUs (Intel Xeon)"}, {"method": "SCAN", "program": "VASP 6.6.1", "values": {"volume": 17.49, "a": 5.239, "c": 8.832}, "magnetic_order": "none"}], "hybrid functionals": [{"method": "B3LYP", "program": "our DFT code", "values": {"volume": 18.36, "a": 5.298, "c": 9.064}, "magnetic_order": "ferromagnetic", "vCPU_hours": 8.5, "longest_run": "Our DFT code, B3LYP relaxation (12 atoms, 75 k-points, spin-polarised, 7 steps): 12 min on 16 vCPUs (AMD EPYC)"}, {"method": "HSE06", "program": "our DFT code", "values": {"volume": 17.69, "a": 5.227, "c": 8.971}, "magnetic_order": "ferromagnetic", "vCPU_hours": 9.1, "longest_run": "Our DFT code, HSE06 relaxation (12 atoms, 75 k-points, spin-polarised, 8 steps): 16 min on 16 vCPUs (Intel Xeon)"}, {"method": "HSE06+D3", "program": "our DFT code", "values": {"volume": 17.12, "a": 5.175, "c": 8.858}, "magnetic_order": "ferromagnetic", "vCPU_hours": 8.8, "longest_run": "Our DFT code, HSE06+D3 relaxation (12 atoms, 75 k-points, spin-polarised, 8 steps): 21 min on 16 vCPUs (Intel Xeon)"}, {"method": "HSEsol", "program": "our DFT code", "values": {"volume": 17.35, "a": 5.194, "c": 8.911}, "magnetic_order": "ferromagnetic", "vCPU_hours": 7.7, "longest_run": "Our DFT code, HSEsol relaxation (12 atoms, 75 k-points, spin-polarised, 7 steps): 10 min on 16 vCPUs (Intel Xeon)"}, {"method": "PBE0", "program": "our DFT code", "values": {"volume": 17.7, "a": 5.225, "c": 8.986}, "magnetic_order": "none", "vCPU_hours": 6.5, "longest_run": "Our DFT code, PBE0 relaxation (12 atoms, 75 k-points, spin-polarised, 6 steps): 7.2 min on 16 vCPUs (AMD EPYC)"}, {"method": "r²SCAN0", "program": "our DFT code", "values": {"volume": 17.6, "a": 5.228, "c": 8.925}, "magnetic_order": "ferromagnetic", "vCPU_hours": 7.5, "longest_run": "Our DFT code, r²SCAN0 relaxation (12 atoms, 75 k-points, spin-polarised, 6 steps): 9.1 min on 16 vCPUs (AMD EPYC)"}, {"method": "r²SCANh", "program": "our DFT code", "values": {"volume": 17.77, "a": 5.259, "c": 8.904}, "magnetic_order": "ferromagnetic", "vCPU_hours": 4.5, "longest_run": "Our DFT code, r²SCANh relaxation (12 atoms, 75 k-points, spin-polarised, 5 steps): 4.5 min on 16 vCPUs (AMD EPYC)"}]}, "without_a_value": [{"methods": ["HSE06 in VASP"], "why": "It gave no result. The cell is over our size limit for HSE06 in VASP, which counts its volume, electrons and k-points."}, {"methods": ["AM05 in VASP"], "why": "Our set-up doesn't run it."}, {"methods": ["optB88-vdW in VASP"], "why": "Our set-up doesn't run it."}, {"methods": ["r²SCAN-L in VASP"], "why": "Our set-up doesn't run it."}, {"methods": ["OFR2 in VASP"], "why": "Our set-up doesn't run it."}]}